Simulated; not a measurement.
{"formula": "Tl3Ca2OsO6", "space_group": "C2/m", "property": "relaxed structure and formation energy", "method": {"name": "r²SCAN", "program": "our DFT code", "known_error": "On oxides and halides in our tests, it missed measured formation enthalpies by 0.07 eV per atom and volumes by 1% on average. Its competing phases and elements may have used any of our builds. Put on one zero, their energies agreed within 0.13 meV per atom in nine of ten, but about one magnetic run in fifty ended in another state."}, "notes": ["A learned potential took the relaxation's first steps, and DFT finished it. No distortion of lower symmetry was looked for, except any that an order of spins or orbitals brings, so the crystal may be unstable against one.", "The values with spin–orbit coupling rest on a further run, with no atom moved and the spins started along c. All the others leave it out. In our tests on six compounds, our DFT code and VASP differed by 0.01 eV per atom on average in the coupling's effect on the formation energy.", "The hull is built from a list of measured and predicted phases of these elements, in the same method. Most of those were relaxed by a learned potential and then loosely by DFT, which in a few left the potential's cell as it was.", "In our tests the cohesive energies of 22 transition metals missed by 0.4 eV per atom on average, and a compound carries its elements' errors in proportion.", "Without spin–orbit coupling, which lowers free atoms of Tl, Pb, Bi and Po, the cohesive energy is too high.", "A label such as Tl1 counts that element's sites, in the structure's order.", "The formation energy is relative to hcp Tl, fcc Ca, hcp Os and O₂ molecules.", "Our list of phases has no other structure of this formula, so none was compared.", "Its gap is called direct or indirect in the zone of the magnetic cell, which is twice as large as the crystal's primitive cell and folds its bands.", "Its two gaps alone don't show whether spin–orbit coupling has inverted the bands.", "The magnetic orders were compared without spin–orbit coupling, which is strong on Os, and can change which is lowest.", "r²SCAN can choose the wrong magnetic order, or give one to a crystal that really has none."], "caution": "Some of these results are doubtful; see the notes after them.", "structure": {"cell": {"a": 5.84, "b": 10.112, "c": 6.594, "beta": 105.86}, "sites": [["Tl", "2a", 0, 0, 0], ["Tl", "4g", 0, 0.3329, 0], ["Ca", "4h", 0, 0.1673, 0.5], ["Os", "2d", 0, 0.5, 0.5], ["O", "4i", 0.2767, 0, 0.6856], ["O", "8j", 0.199, 0.3583, 0.6686]], "relaxed_in": "r²SCAN", "before_relaxation": {"source": "a calculated one from the Alexandria database", "space_group": "C2/m", "cell": {"a": 5.863, "b": 10.143, "c": 6.845, "beta": 106.48}, "sites": [["Tl", "2a", 0, 0, 0], ["Tl", "4g", 0, 0.3343, 0], ["Ca", "4h", 0, 0.167, 0.5], ["Os", "2d", 0, 0.5, 0.5], ["O", "4i", 0.2769, 0, 0.6773], ["O", "8j", 0.1998, 0.3589, 0.6658]]}}, "values": {"formation_energy_eV_per_atom": -1.668, "energy_above_hull_meV_per_atom": 68, "cohesive_energy_eV_per_atom": 4.63, "band_gap_eV": 0.34, "gap_is_direct": false, "least_direct_gap_eV": 0.47, "density_g_per_cm3": 8.68, "volume_Å3_per_atom": 15.61, "magnetic_order": "antiferromagnetic", "kind_of_order_is_decided_in_this_method": true, "net_moment_μB_per_formula_unit": 0.0, "formation_energy_with_spin_orbit_eV_per_atom": -1.636, "band_gap_with_spin_orbit_eV": 0.24, "dimensions_of_bonding": 3, "is_polar": false, "nearest_neighbours_Å": {"Os–O": 1.98, "Ca–O": 2.34, "Tl–O": 2.72}, "neighbours": {"Tl1": "6 O (4 at 2.80 and 2 at 2.96 Å) and 6 Tl at 3.37 Å", "Tl2": "6 O (2 at 2.72, 2 at 2.75 and 2 at 3.08 Å) and 6 Tl (5 at 3.37 and 1 at 3.38 Å)", "Ca": "6 O (2 at 2.34, 2 at 2.37 and 2 at 2.43 Å) [CaO₆ octahedron, angles 71 to 102°]", "Os": "6 O (4 at 1.98 and 2 at 2.02 Å) [OsO₆ octahedron]", "O1": "1 Os at 2.02 Å, 2 Ca at 2.43 Å and 3 Tl (2 at 2.72 and 1 at 2.96 Å)", "O2": "1 Os at 1.98 Å, 2 Ca at 2.34 and 2.37 Å and 3 Tl (1 at 2.75, 1 at 2.80 and 1 at 3.08 Å)"}, "shortest_distances_of_other_pairs_Å": {"Ca–Os": 3.36, "Ca–Ca": 3.36, "Tl–Ca": 3.7, "Tl–Os": 3.7}, "lowest_mixture_of_other_formulas": [{"formula": "Ca4Os2O9", "space_group": "P2_1/c", "share_of_atoms": 0.625, "formation_energy_eV_per_atom": -2.38, "structure_is_by_analogy": true}, {"formula": "Tl2O", "space_group": "R-3m", "share_of_atoms": 0.375, "formation_energy_eV_per_atom": -0.664, "structure_is_from": "the Materials Project"}], "energy_above_that_mixture_meV_per_atom": 68}, "notes_on_the_results": {"notes": ["Through its 6 O, each Tl shares edges with 6 Tl, 4 Ca and 2 Os, and corners with 4 Ca and 2 Os. Through its 6 O, Ca shares edges with 6 Tl, 3 Ca and 3 Os, and corners with 6 Tl. Through its 6 O, Os shares edges with 6 Tl and 6 Ca, and corners with 6 Tl.", "Without a U, the gap in r²SCAN of a compound with moments on an open d shell can be several times too narrow."]}, "run_times": {"relaxation_and_ground_state": ["The learned potential PET-MAD, first guess at the structure, which DFT may not use (12 atoms): 9 s on 4 vCPUs (Intel Xeon).", "Our DFT code, r²SCAN single point, 2 runs (12 atoms): 15 s (48 k-points, spin-polarised) and 18 s (180 k-points, light settings) on 4 vCPUs (Intel Xeon).", "Our DFT code, r²SCAN single point, 9 runs (spin-polarised): from 8 s (12 atoms, 180 k-points, light settings) to 23 s (24 atoms, 90 k-points, light settings) on 16 vCPUs (Intel Xeon), summing to 2.2 min.", "Our DFT code, r²SCAN relaxation, 3 runs (spin-polarised): from 21 s (12 atoms, 480 k-points, 2 steps) to 58 s (24 atoms, 240 k-points, 4 steps) on 16 vCPUs (Intel Xeon), summing to 1.9 min.", "Our DFT code, r²SCAN single point with band energies, 4 runs (24 atoms, spin-polarised): from 14 s (30 k-points, bands at 9 k-points) to 1.7 min (240 k-points, bands at 117 k-points) on 16 vCPUs (Intel Xeon), summing to 3.9 min.", "Our DFT code, r²SCAN+SOC single point with band energies, 2 runs (24 atoms, 30 k-points): 42 s (bands at 9 k-points) and 64 s (with a search for the band edges over many further k-points) on 16 vCPUs (Intel Xeon).", "Together these used 2.6 vCPU-hours."]}}